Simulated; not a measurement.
{"formula": "SrCu4As3", "space_group": "P4/mmm", "property": "Bader charges", "method": {"name": "r²SCAN, with Bader's analysis of the density", "program": "our DFT code", "known_error": "In our tests on over 100 crystals, our DFT code's and VASP's mean charges of an element differed by 0.01 e in the median, and by about 0.3 e at most, in perchlorates, where our DFT code's match a calculation with all the electrons."}, "notes": ["Sites are numbered by element in the order of the structure's list, and are given only where an element's atoms differ by 0.05 e or more.", "A Bader charge is not an oxidation state: in a salt it's usually smaller, and in an alloy it also counts how the atoms share the space.", "Our own script averages the atoms' charges, and gives any maximum of the density on a bond between two like atoms of a non-metal or metalloid to those atoms.", "Electrons between the atoms, as in an electride, count as an atom's unless the density has a maximum there."], "values": {"mean_charges_e": {"Sr": 1.4, "Cu": 0.19, "As": -0.73}, "charges_of_unlike_sites_e": {"As1": -0.64, "As2": -0.77}, "mean_basin_volumes_Å3": {"Sr": 17.7, "Cu": 13.8, "As": 21.8}}, "structure": {"cell": {"a": 4.207, "c": 7.82}, "sites": [["Sr", "1a", 0, 0, 0], ["Cu", "4i", 0, 0.5, 0.3295], ["As", "1b", 0, 0, 0.5], ["As", "2h", 0.5, 0.5, 0.166]], "relaxed_in": "r²SCAN", "starting_structure": "a calculated one from the Alexandria database"}, "ground_state": {"method": "r²SCAN", "program": "our DFT code", "energy_above_hull_meV_per_atom": 14, "magnetic_order": "none"}, "run_times": {"this_property": ["Our DFT code, r²SCAN single point with Bader charges (8 atoms, 648 k-points): 27 s on 4 vCPUs (AMD EPYC)."]}}